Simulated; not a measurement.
{"formula": "TbMoO4F", "space_group": "P2_1/c", "property": "electronic permittivity and Born charges", "method": {"name": "HSE06 perturbation theory, with the ions held, on the structure from r²SCAN", "program": "our DFT code", "known_error": "In our tests of HSE06 on 19 crystals without moments, the electronic permittivity was typically 2% from the measured one, and at worst 35% too low, but no tested crystal had 4f in the core."}, "notes": ["The indices and the reflectance, at normal incidence, hold well below the gap and above the vibrations, and the polarisability is by Clausius and Mossotti's relation. A single permittivity is a mean over directions, and the single index and the reflectance follow from the mean electronic permittivity. The principal indices are listed lowest first, and the birefringence is their spread.", "Tensors have x along a and y in the plane of a and b, and a Born tensor is that of the atom at its site's listed position, with a row for each direction of the field. An element's sites are numbered in the structure's order.", "The structure's stability wasn't tested in HSE06.", "The remaining notes are on the crystal's structure and ground state.", "Tb is calculated as trivalent, with its 4f electrons held in the core, so their moment and levels are left out. Its PAW file is pslibrary's, regenerated with an added f projector that was set by agreement with VASP.", "Tb's filled 4f level can really lie above the anions' bands, and narrow the gap greatly.", "The gap in r²SCAN is usually too narrow, unless a real 4f level lies inside it."], "values": {"electronic_permittivity": 3.33, "refractive_index": 1.83, "principal_refractive_indices": [1.805, 1.819, 1.851], "birefringence": 0.046, "reflectance_below_the_gap": 0.085, "electronic_polarisability_Å3_per_formula_unit": 10.3, "electronic_permittivity_tensor": [[3.26, 0, 0], [0, 3.43, 0], [0, 0, 3.31]], "born_charges_e": [{"site": "Tb", "mean": 4.44, "tensor": [[4.42, 0.02, -0.13], [0.5, 4.47, 0.03], [0.01, -0.05, 4.43]]}, {"site": "Mo", "mean": 4.48, "tensor": [[4.24, -0.04, 0.08], [-0.18, 4.77, -0.02], [-0.07, -0.16, 4.43]]}, {"site": "O1", "mean": -2.07, "tensor": [[-2.68, -1.15, 0.63], [-1.21, -1.89, 0.11], [0.66, 0.37, -1.64]]}, {"site": "O2", "mean": -1.62, "tensor": [[-1.87, -0.23, -1.36], [-0.14, -0.84, -0.06], [-1.31, -0.23, -2.16]]}, {"site": "O3", "mean": -1.87, "tensor": [[-0.92, -0.91, -0.08], [-0.87, -3.69, -0.61], [-0.14, -0.79, -1.0]]}, {"site": "O4", "mean": -2.02, "tensor": [[-1.84, 0.97, 0.69], [0.92, -1.74, -0.81], [0.61, -0.9, -2.47]]}, {"site": "F", "mean": -1.34, "tensor": [[-1.35, 0.18, 0.17], [0.25, -1.09, -0.06], [0.23, -0.02, -1.58]]}]}, "structure": {"cell": {"a": 5.217, "b": 12.321, "c": 6.674, "beta": 113.07}, "sites": [["Tb", "4e", 0.1386, 0.0516, 0.3], ["Mo", "4e", 0.422, 0.1432, 0.8706], ["O", "4e", 0.1931, 0.0657, 0.9614], ["O", "4e", 0.264, 0.6535, 0.4079], ["O", "4e", 0.3079, 0.2242, 0.2935], ["O", "4e", 0.495, 0.0693, 0.6644], ["F", "4e", 0.0453, 0.5987, 0.9622]], "relaxed_in": "r²SCAN", "starting_structure": "a calculated one from the Materials Project"}, "ground_state": {"method": "r²SCAN", "program": "our DFT code", "energy_above_hull_meV_per_atom": 0, "magnetic_order_without_4f_moments": "none"}, "run_times": {"this_property": ["Our DFT code, HSE06 single point (28 atoms, 8 k-points): 59 s on 16 vCPUs (Intel Xeon).", "Our DFT code, HSE06 DFPT permittivity and Born charges with their ground state (28 atoms, 8 k-points): 9.5 min on 16 vCPUs (Intel Xeon).", "Together these used 2.8 vCPU-hours."]}}